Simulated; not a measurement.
{"formula": "Li2IrO3", "space_group": "P-1", "property": "relaxed structure and ground state", "method": {"name": "BEEF-vdW", "program": "VASP 6.6.1", "in_general": "The crystal is relaxed with density functional theory in VASP, a plane-wave PAW code, using BEEF-vdW, a nonlocal van der Waals functional that was trained on molecules, solids and surfaces, with spin. DFT starts from a learned potential's guess (PET-MAD or PET-OMat) where that lies near the starting structure, and from the starting structure too where the guess goes far. A few collinear magnetic orders are tried wherever a moment survives, and the relaxation keeps the starting symmetry unless such an order lowers it. All this is at 0 K, for perfectly ordered crystals, without zero-point energy, spin–orbit coupling or a Hubbard U. VASP gives the energies, forces and stresses, and our own optimiser moves the atoms and the cell, with the stress corrected for the finite cutoff."}, "values": {"volume_Å3_per_atom": 9.26, "density_g_per_cm3": 7.59, "formation_energy_eV_per_atom": -1.423, "band_gap_eV": 0.33, "least_direct_gap_eV": 0.34, "magnetic_order": "none"}, "structure": {"cell": {"a": 5.02, "b": 5.03, "c": 5.13, "alpha": 81.09, "beta": 71.99, "gamma": 64.46}, "sites": [["Li", "1a", 0, 0, 0], ["Li", "1f", 0.5, 0, 0.5], ["Li", "2i", 0.1539, 0.6806, 0.5029], ["Ir", "2i", 0.3457, 0.3454, 0.9981], ["O", "2i", 0.0715, 0.3487, 0.7788], ["O", "2i", 0.2707, 0.0036, 0.2217], ["O", "2i", 0.4082, 0.6801, 0.7403]], "relaxed_in": "BEEF-vdW", "starting_structure": "a calculated one from the Open Quantum Materials Database", "before_relaxation": {"space_group": "C2/m", "cell": {"a": 5.083, "b": 8.891, "c": 5.096, "beta": 109.39}, "sites": [["Li", "2a", 0, 0, 0], ["Li", "2d", 0, 0.5, 0.5], ["Li", "4g", 0, 0.3411, 0], ["Ir", "4h", 0, 0.1682, 0.5], ["O", "4i", 0.2366, 0, 0.7368], ["O", "8j", 0.2483, 0.1704, 0.2579]]}}, "notes_on_the_results": {"notes": ["Relaxed Li₂IrO₃: space group P-1, 12 atoms in the primitive cell, 9.26 Å³ per atom, 7.59 g/cm³", "The crystal began in space group C2/m with 12 atoms in the primitive cell, and lost some of that symmetry.", "Neighbours: Li1 has 6 O (2 at 2.03, 2 at 2.04 and 2 at 2.17 Å) [LiO₆ octahedron]. Li2 and Li3 have 6 O at 2.00 to 2.32 Å [LiO₆ octahedron, uneven bonds, angles 85 to 97°]. Ir has 6 O at 2.02 to 2.10 Å and 1 Ir at 2.63 Å [IrO₆ octahedron, angles 81 to 100°]. O1 and O2 have 2 Ir at 2.02 to 2.10 Å and 4 Li at 2.03 to 2.32 Å. O3 has 4 Li at 2.00 to 2.29 Å and 2 Ir at 2.04 and 2.05 Å. The shortest Li–Li distance is 2.83 Å and Li–Ir 2.93 Å.", "Formation energy: −1.423 eV per atom, from bcc Li (space group Im-3m), fcc Ir (space group Fm-3m) and O₂ molecules.", "Magnetism: no moments. This structure was reached by a start whose moments died as it relaxed, and no other start with spin was tried on it.", "This is the lowest state found from 14 collinear starts. On the structure relaxed from parallel spins, rougher runs with fewer k-points give the states these energies in meV per Ir, by the share of Ir–Ir pairs that are opposed: parallel (0.5 μB on Ir), 0; none at 2.94 Å, none at 3.05 Å and all at 5.16 Å (0.5 μB on Ir), +1.7; none at 2.94 Å, all at 3.05 Å and none at 5.16 Å (0.5 μB on Ir), +15.8; none at 2.94 Å, all at 3.05 Å and all at 5.16 Å (0.5 μB on Ir), +23. With each relaxed and with the full k-points, this state lies 94 meV per Ir below parallel spins. Parallel spins relaxed to another structure, so that difference includes the change of structure. The list leaves out further states, from +28 up.", "Band gap (BEEF-vdW): 0.33 eV, indirect, from a point near k = (−0.17, 0.26, 0.34) to the zone-boundary point k = (0, 0.5, 0.5). The least direct gap is 0.34 eV, at the zone-boundary point k = (0, 0.5, 0.5). Here k is in the reciprocal axes of the conventional cell."]}, "run_times": {"this_calculation": ["VASP, BEEF-vdW single point, 14 runs (12 atoms): from 38 s (5×5×5 k-mesh, light settings) to 4.6 min (8×8×8 k-mesh, spin-polarised) on 16 vCPUs, summing to 31 min.", "VASP, BEEF-vdW single point, 14 runs (spin-polarised): from 2.0 min (24 atoms, 60 k-points, light settings) to 58 min (48 atoms, 112 k-points) on 32 vCPUs, summing to 2.1 h.", "The learned potential PET-OMat, finite-difference Hessian to precondition DFT's relaxation, 10 runs: from 10 s (12 atoms) to 22 s (48 atoms) on 4 vCPUs, summing to 2.5 min.", "VASP, BEEF-vdW relaxation, 4 runs (12 atoms): from 4.8 min (192 k-points, 4 steps) to 13 min (192 k-points, spin-polarised, 4 steps) on 16 vCPUs, summing to 35 min.", "VASP, BEEF-vdW relaxation, 11 runs: from 10 min (48 atoms, 24 k-points, 6 steps) to 2.8 h (48 atoms, 48 k-points, spin-polarised, 12 steps) on 32 vCPUs, summing to 11 h.", "VASP, BEEF-vdW single point with band energies (12 atoms, 180 k-points, bands at 629 k-points): 5.4 min on 16 vCPUs (AMD EPYC).", "Together these used 431 vCPU-hours."]}}